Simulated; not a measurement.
{"formula": "NdPt", "space_group": "Cmcm", "property": "phonon-limited electrical resistivity", "method": {"name": "Harmonic phonons and their coupling to the electrons by linear response in r²SCAN, without spin–orbit coupling, and then the Boltzmann equation, whose result our own script scales to the converged plasma energy", "program": "our DFT code", "known_error": "In our tests it gave 0.35 to 1.6 times the measured resistivities of 37 compounds, and typically 0.85 times, but no crystal in those tests has 4f moments."}, "notes": ["The mesh of phonons stands for a supercell 12 Å wide. The electrons' smearing of 0.4 eV, with which the phonons were calculated, can hide a weak charge-density wave. For the sums over the Fermi surface, the phonons and their coupling were interpolated onto a much denser mesh.", "The resistivity that is given without an axis is the inverse of the conductivity's mean over directions, the mean free path is a mean too, and the plasma energy a root mean square.", "The 4f moments of Nd, which would scatter the carriers too, are left out. Spin–orbit coupling is left out, which may matter with Pt.", "In our tests on 20 superconductors, λ in r²SCAN was typically 1.5 times the value inferred from experiment.", "The remaining notes are on the crystal's structure and ground state.", "A real form can lie above another if it is made at high pressure or temperature. DFT can also misrank two forms, as r²SCAN puts rutile above anatase, and hcp Co above bcc.", "Nd is calculated as trivalent, with its 4f electrons held in the core, so their moment and levels are left out. Its PAW file is pslibrary's, regenerated with an added f projector that was set by agreement with VASP.", "The ground state's values with spin–orbit coupling are our DFT code's without it, plus the changes that VASP finds in r²SCAN, since our DFT code can't add it with our PAW files that hold 4f electrons in the core."], "caution": "Some of these results are doubtful; see the notes after them.", "structure": {"cell": {"a": 3.915, "b": 10.85, "c": 4.538}, "sites": [["Nd", "4c", 0, 0.1372, 0.25], ["Pt", "4c", 0, 0.4124, 0.25]], "relaxed_in": "r²SCAN", "starting_structure": "a measured one from the Crystallography Open Database"}, "values": {"resistivity_300K_microohm_cm": 15, "resistivity_by_axis_300K_microohm_cm": {"a": 14, "b": 24, "c": 11}, "resistivity_rise_300K_percent_per_K": 0.34, "resistivity_77K_microohm_cm": 3.1, "resistivity_of_8nm_wire_along_best_of_three_axes_300K_microohm_cm": 20, "current_weighted_mean_free_path_300K_nm": 8.4, "drude_lifetime_300K_fs": 12, "electronic_thermal_conductivity_by_wiedemann_franz_300K_W_per_m_K": 50, "plasma_energy_eV": 5.3, "plasma_energy_by_axis_eV": {"a": 5.4, "b": 4.2, "c": 6.1}, "root_mean_square_fermi_speed_1e6_m_per_s": 0.64, "states_of_both_spins_at_fermi_level_per_eV_per_atom": 0.62, "electron_phonon_coupling_lambda": 0.35, "transport_electron_phonon_coupling": 0.34, "phonon_energy_below_which_half_of_the_transport_coupling_lies_meV": 9.9, "phonon_energy_below_which_half_of_the_resistivity_at_77K_lies_meV": 9.0}, "ground_state": {"method": "r²SCAN", "program": "our DFT code", "energy_above_hull_meV_per_atom": 6, "magnetic_order_without_4f_moments": "none"}, "notes_on_the_results": {"notes": ["In μΩ cm, the resistivity is 1207 times the transport coupling, λ_tr, over the square of the plasma energy in eV, times 0.99 for how fully 300 K excites the phonons, and times 1.00 for the rest: the current favours the states that scatter least, and the bands change within kT of the Fermi level. The rise with temperature and the value at 77 K are by Ziman's formula, which at 77 K lay 10 to 80% above the full Boltzmann equation in our tests.", "The wire is a square one along c, the best of three directions at right angles, whose walls scatter every electron diffusely. Wires in other directions may differ: in our two tests on cubic metals, they gave up to 7% more in NiAl, and about twice as much in ReO₃.", "The mean free path isn't scaled to the converged plasma energy, and its convergence with the mesh for the Fermi surface wasn't checked. With an eighth of the points on the mesh for the Fermi surface, the resistivity comes out within 1%, and the wire's differs by under 1%. The full mesh's density of states is within 3% of the converged one. The phonons' own mesh wasn't refined. The phonons were calculated directly at none of the wavevectors that would double the primitive cell, so an instability there could be missed.", "The remaining notes are on the crystal's structure and ground state.", "The crystal lies 6 meV per atom above another structure of this formula, one from the Materials Project in space group Pnma."]}, "run_times": {"this_property": ["Our DFT code, r²SCAN single point (4 atoms, 120 k-points): 8 s on 4 vCPUs (Intel Xeon).", "Our DFT code, r²SCAN relaxation (4 atoms, 420 k-points, 4 steps): 20 s on 4 vCPUs (Intel Xeon).", "Our DFT code, r²SCAN relaxation (4 atoms, 2,160 k-points, 5 steps): 19 s on 16 vCPUs (Intel Xeon).", "Our DFT code, r²SCAN DFPT electron–phonon coupling with its ground state, Boltzmann resistivity and Eliashberg equations (4 atoms, 9×9×9 k-mesh, 3×3×3 q-mesh, 22×22×22 fine k- and q-mesh): 7.4 min on 60 vCPUs (AMD EPYC).", "Together these used 7.5 vCPU-hours."]}}